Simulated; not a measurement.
{"formula": "TiSn3O8", "space_group": "Immm", "property": "point defect", "of": {"defect": "N on O's site", "site": ["O", "4h", 0, 0.1964, 0.5]}, "method": {"name": "HSE06 supercell at one k-point, with the atoms relaxed from where r²SCAN left them after a search in PBEsol, and corrected for its size, with r²SCAN's changes of energy in a larger supercell of 252 atoms", "program": "VASP 6.6.1, with our DFT code for the band gap and the permittivities, and pydefect 0.10.1 for the correction", "known_error": "Only two deep acceptors' levels were checked, which were 0.06 and 0.13 eV deeper than measured; those tests had no larger supercell and no relaxation in the hybrid."}, "notes": ["Only the nearest neighbours are listed, so longer bonds may be left out. An element's sites are numbered in the order in which the structure lists them.", "In such a compound of Ti, HSE06's gap may be too wide as well as too narrow, and the levels' depths err with it.", "The remaining notes are on the crystal's structure and ground state.", "The gap in r²SCAN is typically 20 to 30% too narrow, by our tests."], "caution": "Some of these results are doubtful; see the notes after them.", "structure": {"cell": {"a": 6.291, "b": 6.669, "c": 6.681}, "sites": [["Ti", "2a", 0, 0, 0], ["Sn", "2b", 0, 0.5, 0.5], ["Sn", "4f", 0.2492, 0.5, 0], ["O", "4g", 0, 0.2997, 0], ["O", "4h", 0, 0.1964, 0.5], ["O", "8m", 0.2392, 0, 0.1906]], "relaxed_in": "r²SCAN", "starting_structure": "an ordered model of a disordered alloy, made by putting other elements into a structure from the Materials Project or the Crystallography Open Database and relaxing it with the learned potential PET-OMat"}, "values": {"host_band_gap_eV": 3.78, "stable_charges": null, "transition_levels": [{"charges": "+3/+2", "above_valence_band_eV": 0.51, "below_conduction_band_eV": 3.27}, {"charges": "+2/0", "above_valence_band_eV": null, "below_conduction_band_eV": null}, {"charges": "0/-1", "above_valence_band_eV": 2.24, "below_conduction_band_eV": 1.54}], "capture_of_a_carrier": {"charge_before": -1, "captures": "hole", "zero_phonon_line_eV": 2.24, "relaxation_energy_eV": 1.08, "mean_phonon_energy_meV": 58, "huang_rhys_factor": 18.7, "classical_barrier_to_nonradiative_capture_eV": 0.31, "emission_peak_if_radiative_eV": 1.16, "emission_width_at_300_K_eV": 0.66}}, "ground_state": {"method": "r²SCAN", "program": "our DFT code", "energy_above_hull_meV_per_atom": 28, "magnetic_order": "none"}, "notes_on_the_results": {"notes": ["Charges from +3 to −1 were calculated, in a supercell of 96 atoms whose images lie 11.3 Å apart. There, at one mean-value k-point, away from Γ, VASP relaxed 76 defect structures with PBEsol, and then, with r²SCAN, the best at each charge that the defect held. A relaxation stops, often at its first step in the second functional, once it is predicted to gain under 4 meV more in the first or 8 meV in the second, and that gain is counted. One that runs out of steps may have up to 50 meV left. The size correction (after Kumagai and Oba) uses a static permittivity of 19 to 23 by axis. Each of three sites of O had its own search through the charges. The numbers here are for the site O2, on which the defect costs least in r²SCAN, to within 0.05 eV, at a charge of 0.", "VASP then relaxed the perfect cell and five of the defect's structures in HSE06, on the same lattice. The perfect cell's atoms moved by up to 0.01 Å, which gained 0.01 eV, and the defect's structures were given the same moves beforehand. The valence-band top is the perfect cell's highest level, moved by r²SCAN's step from its k-point to the true top. The gap of 3.78 eV is HSE06's by our DFT code on r²SCAN's structure, plus the 0.02 eV by which relaxing widened it at the cell's k-point. These values leave out spin–orbit coupling, which hardly changes the ground state's gap.", "The study in r²SCAN has these doubts. The closed shell at a charge of +1 came out unstable beside a stable open one, from whose structure it wasn't started. So a lower form or spin of it may have been missed, and its energy and levels aren't settled. The hybrid started only from its structures, so a level beside a charge of +1 isn't settled here either.", "With r²SCAN, VASP also relaxed the states that are stable or nearly so in a larger supercell, of 252 atoms whose images lie 14.8 Å apart, and corrected them likewise. That changed their energies by 0.00 eV at +3, −0.09 eV at +2, −0.03 eV at +1, 0.00 eV at 0 and −0.01 eV at −1. HSE06 wasn't run in that cell, and its energies at those charges are given the same changes.", "As the Fermi level rises through the gap, the defect's charge seems to go from +3 to +2, then 0, then −1. (+3/+2) lies 0.51 eV above the valence-band top and 3.27 eV below the conduction-band bottom. (+2/0) isn't settled, and came out 0.86 eV above the valence-band top and 2.92 eV below the conduction-band bottom. It takes more than one electron at once (negative U), and there the charge +1 lies 0.29 eV higher. (0/−1) lies 2.24 eV above the valence-band top and 1.54 eV below the conduction-band bottom.", "Counting from the valence-band top, the study from r²SCAN's energies, in HSE06's gap of 3.76 eV on r²SCAN's structure, has (+3/+2) at 0.54 eV; (+2/0) at 0.68 eV; (0/−1) at 2.30 eV. Not all of that study's levels are settled.", "At a charge of −1, it has 3 Sn at 1.97 to 2.00 Å, where O had 3 Sn at 2.04 Å. At a charge of 0, with one unpaired electron and 82% of the atoms' spin on one N, it has 3 Sn at 2.07 to 2.10 Å, where O had 3 Sn at 2.04 Å. At a charge of +2, with one unpaired electron and 86% of the atoms' spin on one N and one O, it has 1 O at 1.35 Å and 2 Sn at 2.15 Å, where O had 3 Sn at 2.04 Å (of which 1 Sn is now 2.41 Å away), and lies 0.5 Å off the site, and one O atom has moved 1.2 Å towards the defect's site. At a charge of +3, it has 1 O at 1.24 Å and 1 Sn at 2.10 Å, where O had 3 Sn at 2.04 Å (of which 2 Sn are now 2.77 to 3.66 Å away), and lies 1.7 Å off the site, and one Sn atom has moved 0.9 Å away from the defect's site.", "The defect's own relaxation in HSE06 gained 0.06 eV at +3, 0.14 eV at +2, 0.01 eV at +1, 0.01 eV at 0 and 0.00 eV at −1.", "At a charge of −1 the defect can capture a hole from the valence-band top, which frees 2.24 eV. The atoms then move, by 2.3 amu^½ Å in mass-weighted distance, and give 1.08 eV to phonons, so the emission peaks at 1.16 eV. Of that relaxation, 0.33 eV is the correction for the cell's size, mostly for the ions' polarisation beyond it. The motion and its forces are only those within the cell. By the forces that set off that motion, the phonons' mean energy is 58 meV, and so the Huang–Rhys factor is 19. That makes the band 0.59 eV wide at half its height in the cold, and 0.66 eV at 300 K. The two states' parabolas cross 0.31 eV up, which is the classical barrier to capture without light. Any error in HSE06's gap passes into these energies. Stiff modes rule the phonons' mean energy, so the Huang–Rhys factor is a lower bound. In our one test, HSE06 put the emission of C in GaN 0.6 eV too low.", "The levels on the other sites are only for information, and are from r²SCAN's energies in the first supercell, counted from HSE06's valence-band top. On O1 it costs 0.07 eV more in mid-gap, and has (+3/+2) at 0.42 eV; (+2/0) at 0.97 eV; (0/−1) at 2.06 eV. On O3 it costs 0.12 eV more in mid-gap, and has (+3/0) at 0.91 eV; (0/−1) at 2.07 eV."]}, "run_times": {"this_property": ["Our DFT code, r²SCAN single point (12 atoms, 4×4×4 k-mesh): 6 s on 4 vCPUs (Intel Xeon Platinum 8375C).", "Our DFT code, HSE06 single point with band energies (12 atoms, 4×4×4 k-mesh, bands at 1 k-point): 25 s on 16 vCPUs (Intel Xeon).", "Our DFT code, r²SCAN single point with band energies (12 atoms, 5×5×5 k-mesh, bands at 4 k-points): 8 s on 4 vCPUs (Intel Xeon 6975P-C).", "Our DFT code, r²SCAN DFPT Γ-point phonons, permittivity and Born charges with their ground state (12 atoms, 108 k-points, further k-points of its own for the field's response): 29 s on 16 vCPUs (Intel Xeon).", "pydefect, finite-size charge corrections, 85 runs: 2 to 3 s each on 4 vCPUs, summing to 2.9 min.", "Its runs, timed or not, include those on the perfect crystal, and the semilocal search for the defect's structures."]}}